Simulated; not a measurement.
{"formula": "KMnRhCl6", "space_group": "P312", "property": "magnetic ground state among collinear orders", "method": {"name": "r²SCAN+U+rVV10 (U = 1.7 eV on Mn)", "program": "dft", "known_error": "On oxides and halides with a U in our tests, it told rightly whether a magnet has a net moment or is an antiferromagnet in 158 of 184, missed measured ordered moments by 0.3 μB on average, and gave an order to 10 of 11 that really have none. Its competing phases and elements may have used any of our builds. Put on one zero, their energies agreed within 0.13 meV per atom in nine of ten, but about one magnetic run in fifty ended in another state."}, "notes": ["The moments are spins alone, and a site's is that within a sphere whose radius is about 0.4 of its atom's shortest bond.", "In our tests on five chlorides and bromides, the gap in r²SCAN with a U was up to 1.5 eV too narrow."], "caution": "Some of these results are doubtful; see the notes after them.", "structure": {"cell": {"a": 6.321, "c": 6.81}, "sites": [["K", "1a", 0, 0, 0], ["Mn", "1d", "1/3", "2/3", 0.5], ["Rh", "1f", "2/3", "1/3", 0.5], ["Cl", "6l", 0.3738, 0.0217, 0.7006]], "relaxed_in": "r²SCAN+U+rVV10 (U = 1.7 eV on Mn)", "starting_structure": "a calculated one from the Alexandria database"}, "values": {"magnetic_order": "ferromagnetic", "kind_of_order_is_decided_in_this_method": false, "net_moment_μB_per_formula_unit": 5.0, "magnetisation_T": 0.25, "site_moments_μB": {"Mn": 4.49}, "list_of_orders": [{"order": "spins opposed in none of the Mn–Mn pairs at 6.32 Å and all at 6.81 Å", "energy_meV_per_magnetic_atom": -0.1}, {"order": "parallel spins", "energy_meV_per_magnetic_atom": 0}, {"order": "spins opposed in 2/3 of the Mn–Mn pairs at 6.32 Å and none at 6.81 Å", "energy_meV_per_magnetic_atom": 0.0}, {"order": "spins opposed in 2/3 of the Mn–Mn pairs at 6.32 Å and all at 6.81 Å", "energy_meV_per_magnetic_atom": 0.0}]}, "ground_state": {"method": "r²SCAN+U+rVV10", "program": "dft", "energy_above_hull_meV_per_atom": 31}, "notes_on_the_results": {"notes": ["By their coarse meshes of k-points, the list's energies can be several meV off.", "The lowest orders that were compared lie within 1 meV per magnetic atom of each other, so in this method the crystal would order only below about 10 K, if at all, unless other pairs of spins couple more strongly.", "The magnetic order is undecided, since the lowest states are too close to rank with confidence. One of them has opposed spins and no net moment, and the values are for another.", "No state is clearly lower than this one, of those found from four collinear starts. The list's distances and energies, per Mn, are from rougher runs with fewer k-points, on the structure relaxed from parallel spins. With the full k-points, and relaxed only where that promised a gain, the best other state lies 0.1 meV per Mn lower. That is so slight that parallel spins are shown by convention."]}}